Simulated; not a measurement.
{"formula": "CaAcAgTe3", "space_group": "P2_1/m", "property": "point defect", "of": {"defect": "Ca on Ag's site"}, "method": {"name": "r²SCAN+rVV10 supercell at one k-point, searched from several starting structures in PBEsol, corrected for its size, and set against HSE06's band edges", "program": "VASP 6.6.1, with our DFT code for the band edges and the permittivity, and pydefect 0.10.1 for the correction", "known_error": "This sort of defect wasn't checked systematically, but donors' levels deeper than 0.1 eV were 0.4 eV from measured ones on average, and anion vacancies' 0.6 eV; formation energies were 0.5 eV off for Schottky and Frenkel pairs, nearly all in halides, and a like calculation of neutral oxygen vacancies was 0.8 eV off."}, "notes": ["Charges from +1 to −1 were calculated, in a supercell of 48 atoms whose images lie 11.8 Å apart. There, at one mean-value k-point, away from Γ, VASP relaxed eleven defect structures with PBEsol, and then, with r²SCAN+rVV10, the best at each charge that the defect held. A relaxation stops, often at its first step in the second functional, once it is predicted to gain under 4 meV more in the first or 8 meV in the second, and that gain is counted. One that runs out of steps may have up to 50 meV left. The size correction (after Kumagai and Oba) uses a static permittivity of 12.0 to 15.8 by axis.", "Only the nearest neighbours are listed, so longer bonds may be left out.", "The remaining notes are on the crystal's structure and ground state.", "r²SCAN+rVV10 puts Cu's and Ag's filled d levels too high, so such a compound's gap is typically 0.6 to 1.1 eV too narrow, and can close.", "With spin–orbit coupling a gap in r²SCAN+rVV10 is usually too narrow, so it needn't be nearer the real one than the gap without."], "values": {"host_band_gap_eV": 1.48, "stable_charges": [1, 0], "transition_levels": [{"charges": "+1/0", "above_valence_band_eV": 1.45, "below_conduction_band_eV": 0.03, "kind": "shallow donor"}], "formation_energy_with_fermi_level_at_valence_band_top_eV": {"+1": 0.91, "0": 2.35, "-1": 4.08}, "formation_energy_with_fermi_level_in_mid_gap_eV": 1.64, "growth_for_these_energies": {"favours_the_defect": "most", "chemical_potentials_from_elements_at_0_K_eV": {"Ca": -3.34, "Ag": 0.0}, "in_equilibrium_with": ["the phases into which the crystal would decompose, in its place", "elemental Ag", "solid AcTe₂ (structure by analogy)", "solid CaTe from the Materials Project", "solid Ac₂Te₃ (structure by analogy)"]}, "opposite_growth": {"chemical_potentials_from_elements_at_0_K_eV": {"Ca": -3.61, "Ag": 0.0}, "in_equilibrium_with": ["the phases into which the crystal would decompose, in its place", "elemental Ag", "solid CaTe from the Materials Project", "solid Ag₂Te from the Materials Project"], "adds_to_formation_energy_eV": 0.27}}, "structure": {"cell": {"a": 9.079, "b": 4.47, "c": 9.881, "beta": 103.24}, "sites": [["Ag", "2e", 0.0786, 0.25, 0.0779], ["Ca", "2e", 0.6677, 0.25, 0.6609], ["Ac", "2e", 0.1873, 0.25, 0.7414], ["Te", "2e", 0.093, 0.25, 0.3696], ["Te", "2e", 0.5739, 0.25, 0.3353], ["Te", "2e", 0.7505, 0.25, 0.9899]], "relaxed_in": "r²SCAN+rVV10", "starting_structure": "a calculated one from the Alexandria database"}, "ground_state": {"method": "r²SCAN+rVV10", "program": "our DFT code", "energy_above_hull_meV_per_atom": 21, "magnetic_order": "none"}, "notes_on_the_results": {"notes": ["Aligned by the mean electrostatic potential, HSE06's valence-band top lies 0.26 eV below r²SCAN+rVV10's, and its conduction-band bottom 0.08 eV above r²SCAN+rVV10's, whose gap is 1.13 eV with the supercell's settings. These values leave out spin–orbit coupling, which narrows the ground state's gap by 0.21 eV. Unless it is said below, a deep level stays put while those edges move, so its depth changes by that edge's shift.", "The level (+1/0) is shallow: no deeper state of its electron was found by a search that began in PBEsol, and a hydrogen-like model with a calculated band mass of 0.4 free-electron masses binds it by roughly 0.028 eV. No negative state was found to be stable in the gap (though the crossing (+1/−1) lies only 0.11 eV inside the conduction band).", "At a charge of +1, it has 4 Te at 2.91 to 3.05 Å and 2 Ag at 3.18 Å, where Ag had 4 Te at 2.86 to 2.91 Å and 2 Ag at 2.90 Å, and lies 0.3 Å off the site.", "At a charge of −1 it or the atoms near it can rearrange, but the best such structure that was found misses being stable by 0.25 eV where it comes nearest: it has 3 Ag at 2.97 to 3.43 Å, 4 Te at 3.01 to 3.16 Å, 1 Ca at 3.61 Å and 2 Ac at 3.79 to 3.91 Å, where Ag had 4 Te at 2.86 to 2.91 Å, 2 Ag at 2.90 Å, 2 Ac at 3.68 to 4.00 Å and 1 Ca at 3.77 Å, and lies 0.5 Å off the site, and one Te atom has moved 0.9 Å away from the defect's site.", "These energies put the crystal 21 meV per atom above its competing phases of other formulas, which is within the functional's error, so it is taken as level with them, which narrows the chemical potentials' range or fixes them.", "At a charge of −1 the extra electrons spread widely from each of the search's usual starting structures that settled in PBEsol, whose conduction band lies too low. So four distorted starting structures were relaxed again at a k-point where that band lies 0.47 eV higher. The lowest structure that kept those electrons localised was relaxed in r²SCAN+rVV10 at the usual k-point, and kept them there too."]}, "run_times": {"this_property": ["Our DFT code, r²SCAN single point, 2 runs (12 atoms): 26 s (30 k-points) and 66 s (100 k-points) on 4 vCPUs (Intel Xeon).", "Our DFT code, r²SCAN single point with band energies (12 atoms, 30 k-points, bands at 68 k-points): 12 s on 16 vCPUs (AMD EPYC).", "Our DFT code, r²SCAN single point with band energies, 3 runs (12 atoms): from 30 s (30 k-points, bands at 20 k-points) to 34 s (48 k-points, bands at 4 k-points) on 4 vCPUs (Intel Xeon), summing to 98 s.", "Our DFT code, HSE06 single point with band energies (12 atoms, 30 k-points, bands at 3 k-points): 2.8 min on 32 vCPUs (Intel Xeon).", "Our DFT code, r²SCAN DFPT Γ-point phonons, permittivity and Born charges with their ground state (12 atoms, 72 k-points, 192-point k-mesh for the field's response in a reduced basis): 14 min on 16 vCPUs (AMD EPYC).", "pydefect, finite-size charge corrections, 11 runs: 2 to 4 s each on 4 vCPUs (Intel Xeon), summing to 31 s.", "Its runs, timed or not, include those on the perfect crystal, and any on an element, but not those behind its hull of competing phases."]}}